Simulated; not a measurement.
{"formula": "ScNi2", "space_group": "Fd-3m", "property": "phonon spectrum", "method": {"name": "harmonic phonons by finite displacements in r²SCAN", "program": "The DFT code for the forces and phonopy 4.13 for the interpolation, with our own scripts for the force constants and sums", "known_error": "In our tests on crystals that r²SCAN makes metals without moments, the entropy at 298 K was typically 2% from the measured one and at worst 13% too low (13 crystals), the highest optical frequency at Γ, without any longitudinal shift, typically 4% and at worst 14% (14), and the zone's boundary wasn't tested."}, "notes": ["The force constants are from frozen waves at 6 distinct wavevectors, on a superlattice that is at least 13 Å across.", "The electrons are smeared by 0.15 eV, which weakens any anomaly that comes from the Fermi surface.", "The sums over the modes are given whether or not the crystal survives to each temperature, and leave out anharmonicity, thermal expansion and the electrons' part.", "The k-points can move a metal's low modes far: in our tests a denser mesh raised one by half in one metal, and made a large imaginary one real in another.", "An instability that the Fermi surface causes between the calculated wavevectors could be missed, as could a weak one to a uniform strain.", "The Debye temperature is that of a Debye spectrum with the same mean frequency, and can lie far from the usual one, which rests on the sound waves.", "The dispersion's lines are in the reciprocal axes of the conventional cell, and run from Γ up to the wave that doubles the primitive cell. A point with * is interpolated, which is least sure for the lowest branches, and can make a real mode imaginary."], "structure": {"origin_choice": 2, "cell": {"a": 6.848}, "sites": [["Sc", "8a", 0.125, 0.125, 0.125], ["Ni", "16d", 0.5, 0.5, 0.5]], "relaxed_in": "r²SCAN", "starting_structure": "a measured one from the Crystallography Open Database"}, "values": {"has_imaginary_modes": false, "highest_frequency_cm-1": 331, "optical_frequencies_at_gamma_cm-1": [122, 122, 122, 159, 159, 159, 213, 213, 248, 248, 248, 264, 264, 264, 331], "frequencies_at_zone_boundary_cm-1": {"L": [90, 90, 112, 112, 117, 142, 183, 183, 190, 190, 193, 235, 235, 242, 265, 265, 266, 312], "X": [102, 102, 118, 118, 164, 164, 174, 174, 189, 189, 209, 209, 237, 237, 260, 260, 293, 293]}, "dispersion_cm-1": {"(ζ, 0, 0)": {"ζ = 0": [0, 0, 0, 122, 122, 122, 159, 159, 159, 213, 213, 248, 248, 248, 264, 264, 264, 331], "ζ = 1/4*": [42, 42, 68, 125, 125, 128, 159, 159, 161, 211, 211, 241, 244, 244, 265, 265, 267, 328], "ζ = 1/2": [76, 76, 124, 124, 131, 141, 162, 162, 169, 204, 204, 229, 237, 237, 265, 265, 272, 321], "ζ = 3/4*": [97, 97, 119, 119, 157, 164, 164, 179, 183, 191, 194, 222, 235, 235, 262, 262, 280, 309], "ζ = 1": [102, 102, 118, 118, 164, 164, 174, 174, 189, 189, 209, 209, 237, 237, 260, 260, 293, 293]}, "(ζ, ζ, 0)": {"ζ = 0": [0, 0, 0, 122, 122, 122, 159, 159, 159, 213, 213, 248, 248, 248, 264, 264, 264, 331], "ζ = 1/4*": [44, 60, 98, 124, 128, 133, 155, 155, 168, 209, 209, 234, 242, 247, 262, 262, 271, 326], "ζ = 1/2": [82, 100, 121, 136, 138, 145, 155, 172, 190, 191, 197, 223, 245, 251, 251, 254, 280, 313], "ζ = 3/4*": [102, 106, 117, 137, 151, 154, 164, 179, 181, 184, 213, 216, 241, 243, 258, 259, 287, 298], "ζ = 1": [102, 102, 118, 118, 164, 164, 174, 174, 189, 189, 209, 209, 237, 237, 260, 260, 293, 293]}, "(ζ, ζ, ζ)": {"ζ = 0": [0, 0, 0, 122, 122, 122, 159, 159, 159, 213, 213, 248, 248, 248, 264, 264, 264, 331], "ζ = 1/8*": [30, 30, 66, 122, 126, 126, 158, 158, 161, 212, 212, 241, 247, 247, 264, 264, 267, 329], "ζ = 1/4*": [57, 57, 121, 124, 128, 128, 161, 161, 165, 207, 207, 232, 242, 242, 264, 264, 269, 324], "ζ = 3/8*": [79, 79, 119, 120, 120, 149, 173, 173, 176, 198, 198, 237, 237, 237, 265, 265, 267, 316], "ζ = 1/2": [90, 90, 112, 112, 117, 142, 183, 183, 190, 190, 193, 235, 235, 242, 265, 265, 266, 312]}}, "density_of_states": {"bin_width_cm-1": 20, "percent_of_modes": [0, 0, 1, 2, 4, 10, 10, 9, 11, 11, 5, 8, 14, 8, 3, 4, 1]}, "mean_frequency_cm-1": 191, "mean_frequency_by_element_cm-1": {"Sc": 189, "Ni": 192}, "debye_temperature_of_the_mean_frequency_K": 367, "widest_gap_cm-1": 0, "zero_point_energy_meV_per_atom": 35.5, "vibrational_free_energy_meV_per_atom": {"50 K": 35, "100 K": 33, "200 K": 17, "298 K": -8, "600 K": -130, "1000 K": -350}, "vibrational_entropy_J_per_K_mol_atoms": {"50 K": 1.8, "100 K": 8.2, "200 K": 20.7, "298 K": 29.6, "600 K": 46.3, "1000 K": 58.9}, "isochoric_heat_capacity_J_per_K_mol_atoms": {"50 K": 4.9, "100 K": 14.0, "200 K": 21.1, "298 K": 23.1, "600 K": 24.5, "1000 K": 24.8}, "isochoric_specific_heat_at_298_K_J_per_g_K": 0.427, "mean_on_site_force_constant_N_per_m": {"Sc": 105, "Ni": 143}, "rms_displacement_along_one_axis_at_298_K_Å": {"Sc": 0.087, "Ni": 0.076}, "rms_displacement_along_one_axis_at_0_K_Å": {"Sc": 0.048, "Ni": 0.042}}, "ground_state": {"method": "r²SCAN", "program": "dft", "energy_above_hull_meV_per_atom": 0, "magnetic_order": "none"}, "notes_on_the_results": {"notes": ["The zone's boundary is listed only where a wave doubles the cell. The softest mode there has 99% of its kinetic energy on Ni, and moves the atoms mostly across the wavevector. Ni moves furthest.", "The spectrum has no gap wider than 6 cm⁻¹."]}, "run_times": {"this_property": ["r²SCAN single point (6 atoms, 12×12×12 k-mesh): 11 s on 4 vCPUs (AMD EPYC).", "r²SCAN single point, 14 runs: from 29 s (6 atoms, 12×12×12 k-mesh) to 3.6 min (24 atoms, 432 k-points) on 16 vCPUs (AMD EPYC), summing to 28 min.", "phonopy, phonon spectrum and thermal properties from given force constants (6 atoms): 2 s on 4 vCPUs (Intel Xeon).", "phonopy, phonon density of states from given force constants (6 atoms): 2 s on 4 vCPUs (Intel Xeon).", "phonopy, phonon dispersion from given force constants (6 atoms): 1 s on 4 vCPUs (Intel Xeon).", "Together these used 7.5 vCPU-hours."]}}